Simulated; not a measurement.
{"formula": "Al4CO4", "space_group": "Cmc2_1", "property": "spin–orbit splittings at the band edges", "method": {"name": "r²SCAN with spin–orbit coupling", "program": "dft", "known_error": "In our tests on 11 semiconductors with no atom heavier than tellurium, r²SCAN's split-off energies were typically 5% under the measured ones (in Carrier and Wei, arXiv:cond-mat/0403409), while its gaps are usually too narrow, and its spin splittings have had only one test against measurement (Sakano et al., arXiv:1205.3005)."}, "notes": ["The bands, and so the gap, were made self-consistent with spin–orbit coupling, with no atom moved.", "Coordinates of k are in the reciprocal axes of the conventional cell.", "The remaining notes are on the crystal's structure and ground state.", "The gap in r²SCAN is typically 20 to 30% too narrow, by our tests."], "structure": {"cell": {"a": 5.737, "b": 8.538, "c": 9.095}, "sites": [["Al", "4a", 0, 0.0619, 0], ["Al", "4a", 0, 0.3986, 0.0804], ["Al", "8b", 0.2288, 0.3359, 0.7904], ["C", "4a", 0, 0.1952, 0.1747], ["O", "4a", 0, 0.1952, 0.8448], ["O", "4a", 0, 0.4419, 0.7008], ["O", "8b", 0.2449, 0.0652, 0.4661]], "relaxed_in": "r²SCAN", "starting_structure": "a measured one from the Crystallography Open Database"}, "values": {"r²SCAN_gap_without_the_coupling_eV": 4.34, "r²SCAN_gap_with_the_coupling_eV": 4.34, "valence_top_at": "near k = (0.64, 0.01, 0.46)", "conduction_bottom_at": "Γ", "valence_spin_splitting_meV": 1, "conduction_spin_splitting_meV": 0, "conduction_spin_splitting_coefficient_α_eV_Å": "under 0.05"}, "ground_state": {"method": "r²SCAN", "program": "dft", "energy_above_hull_meV_per_atom": 0, "magnetic_order": "none"}, "notes_on_the_results": {"notes": ["Without the coupling, neither edge is a threefold level that lies clear of the other bands, so no split-off energy is given.", "Spins at the valence edge: the band's two branches lie 1.5 meV apart. The edge is a valley away from the k-points at which time reversal makes them meet, so it has no Rashba coefficient.", "Spins at the conduction edge: the band's two branches lie within 1 meV of each other. Near Γ they have no splitting that is linear in k, or one with a coefficient under 0.05 eV Å."]}, "run_times": {"this_property": ["r²SCAN+SOC single point with band energies (18 atoms, 48 k-points, with a search for the band edges): 3.5 min on 16 vCPUs (AMD EPYC)."]}}